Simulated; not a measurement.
{"material": "AlN with B on 16.7% of the cation sites, with the dopants in quasi-random arrangement 2, stress-free", "series": ["AlN with 8 B on cation sites, in a cell of 48 formula units, stress-free: the dopants' arrangement changes", "AlN with 8 X on cation sites, in a cell of 48 formula units, with the dopants in quasi-random arrangement 2, stress-free: the element X changes", "AlN with n B on cation sites, in a cell of 48 formula units, with the dopants in quasi-random arrangement 2, stress-free: the number n changes"], "method": "Plane-wave PAW DFT in our DFT code, with static nuclei, in a neutral periodic cell of 48 formula units, Al40B8N48. Structures were searched with the learned potential PET-MAD, which also proposed the steps, and relaxed on r²SCAN+rVV10's forces at the k-point (¼, ¼, ¼). Values in r²SCAN, PBEsol and LDA are each relaxed again in that functional, on its own lattice, and HSE06's are single points on the r²SCAN+rVV10 structures. Energies, gaps and charges are taken on four k-points that include Γ, after a search for lower electronic states, which also tries spin in the main method, and in the others if the gap is narrow. A gap is between the last filled and the first empty level there, a defect's included. The smooth cutoff is centred at 570 eV, or 510 eV in HSE06. The cell's size and c/a are free, and it keeps its hexagonal or cubic shape. The cations are in one fixed quasi-random arrangement. Coordinations are Hoppe's effective ones, with their weighted bond lengths. The layered structure is the wurtzite's own cell, relaxed with each column's mean buckling held at zero, so it needn't be a minimum. Rock salt and zinc blende have a quasi-random arrangement of their own. Two cells' levels are lined up by the mean electrostatic potential at their N atoms. There is no vibrational, surface or interface energy.", "known_errors": ["The checks against measurements give mean differences, for r²SCAN+rVV10 unless another method is named. Our marks were set beforehand. A value's is in brackets, and changes between compositions or stresses have to be within 50% of their size, with 80% going the right way.", "The lattice constant a, against AlScN and GaScN films: 0.8% off on 13 values (mark 1%); the changes are 31% off; 9 of 9 go the right way. This met our marks.", "The ratio c/a, against AlScN, AlBN, GaScN and ZnMgO films: 0.9% off on 20 values (mark 1.5%); the changes are 33% off; 12 of 12 go the right way. This met our marks.", "The HSE06 gap, against AlScN, AlBN, AlYN and ZnMgO films: 12% off on 13 values (mark 10%); the changes are 39% off; 7 of 8 go the right way. This missed our marks.", "The dopant's share past which rock salt is lower than wurtzite, against where it first appears in films: 33% off on 4 values (mark 25%). This missed our marks. It's 49% against 35 to 40% in AlScN, 37% against 58% in ZnMgO, and 19% against 30% in AlCrN.", "Other dopants weren't checked, nor the effects of vacancies or strain.", "VASP's r²SCAN+rVV10 differs by 1% on 7 energies (of 339 meV per formula unit on average).", "In undoped crystals, on 33 energies (of 350 meV per formula unit on average), the differences from the RPA are 3% for r²SCAN+rVV10, 5% for r²SCAN, 9% for PBEsol, 6% for LDA and 4% for HSE06.", "A doped cell's stress-free phases are searched twice, the second time harder. So a lower form may remain.", "Another quasi-random arrangement of the dopants changed 36 energies between phases by 5% on average, and 27 meV per formula unit at most."], "energy_over_the_wurtzite_phase_meV_per_formula_unit": {"layered hexagonal (held flat)": {"r²SCAN+rVV10": 302.6, "r²SCAN": 305.5, "PBEsol": 280.4, "LDA": 287.3, "HSE06": 302.5, "methods_agree_on_the_sign": "yes"}, "rock salt": {"r²SCAN+rVV10": 399.5, "r²SCAN": 425.6, "PBEsol": 333.0, "LDA": 332.5, "HSE06": 394.8, "methods_agree_on_the_sign": "yes"}, "zinc blende": {"r²SCAN+rVV10": 41.0, "r²SCAN": 41.9, "PBEsol": 38.1, "LDA": 38.0, "HSE06": 44.7, "methods_agree_on_the_sign": "yes"}}, "lowest_of_these": {"r²SCAN+rVV10": "wurtzite", "r²SCAN": "wurtzite", "PBEsol": "wurtzite", "LDA": "wurtzite", "HSE06": "wurtzite"}, "changes": {"from": "AlN with B on 16.7% of the cation sites, stress-free", "the wurtzite phase's own energy, in meV per formula unit": {"r²SCAN+rVV10": 0.3, "r²SCAN": -0.1, "PBEsol": 1.1, "LDA": 1.2, "HSE06": 0.6, "methods_agree_on_the_sign": "too close to tell"}, "the layered hexagonal (held flat) phase's energy over the wurtzite phase's, in meV per formula unit": {"r²SCAN+rVV10": 4.8, "r²SCAN": 7.1, "PBEsol": -1.0, "LDA": -2.8, "HSE06": 3.4, "methods_agree_on_the_sign": "no"}, "the rock salt phase's energy over the wurtzite phase's, in meV per formula unit": {"r²SCAN+rVV10": -1.8, "r²SCAN": -1.0, "PBEsol": -5.5, "LDA": -5.3, "HSE06": -4.2, "methods_agree_on_the_sign": "too close to tell"}, "the zinc blende phase's energy over the wurtzite phase's, in meV per formula unit": {"r²SCAN+rVV10": 0.7, "r²SCAN": 1.2, "PBEsol": -0.5, "LDA": -0.7, "HSE06": 0.2, "methods_agree_on_the_sign": "too close to tell"}, "the wurtzite phase's gap, in eV": {"r²SCAN+rVV10": 0.03, "r²SCAN": -0.23, "PBEsol": 0.06, "LDA": 0.08, "HSE06": 0.02, "methods_agree_on_the_sign": "no"}, "the wurtzite phase's last filled and first empty levels, in eV": {"HSE06": [0.02, 0.04]}}, "phases": {"wurtzite": {"search": "PET-MAD relaxed 51 starts, of which 51 kept this phase, and r²SCAN+rVV10 refined 4.", "r²SCAN+rVV10": {"a_A": 3.021, "c_A": 4.84, "c_over_a": 1.602, "mean_u": 0.3809, "least_and_most_buckling_of_a_column_A": [0.5, 0.81], "volume_per_cation_site_A3": 19.12, "by_element": {"Al": {"coordination": 4.0, "bond_A": 1.876, "bader_charge_e": 2.5}, "B": {"coordination": 3.8, "bond_A": 1.644, "bader_charge_e": 2.19}, "N": {"coordination": 3.7, "bond_A": 1.813, "bader_charge_e": -2.45}}}, "r²SCAN": {"a_A": 3.027, "c_A": 4.842}, "PBEsol": {"a_A": 3.026, "c_A": 4.847}, "LDA": {"a_A": 3.003, "c_A": 4.81}, "gap_eV": {"r²SCAN+rVV10": 5.02, "r²SCAN": 4.77, "PBEsol": 4.29, "LDA": 4.56, "HSE06": 5.78}}, "layered hexagonal (held flat)": {"r²SCAN+rVV10": {"a_A": 3.14, "c_A": 4.4, "c_over_a": 1.401, "mean_u": 0.5, "least_and_most_buckling_of_a_column_A": [0.0, 0.0], "volume_per_cation_site_A3": 18.79, "by_element": {"Al": {"coordination": 4.0, "bond_A": 1.899, "bader_charge_e": 2.52}, "B": {"coordination": 3.0, "bond_A": 1.542, "bader_charge_e": 2.25}, "N": {"coordination": 3.1, "bond_A": 1.764, "bader_charge_e": -2.47}}}, "r²SCAN": {"a_A": 3.14, "c_A": 4.425}, "PBEsol": {"a_A": 3.153, "c_A": 4.386}, "LDA": {"a_A": 3.131, "c_A": 4.332}, "gap_eV": {"r²SCAN+rVV10": 3.52, "r²SCAN": 3.55, "PBEsol": 2.86, "LDA": 3.01, "HSE06": 4.26}, "last_filled_and_first_empty_levels'_shifts_from_the_wurtzite_phase_eV": {"HSE06": [1.1, -0.42]}}, "rock salt": {"search": "PET-MAD relaxed 51 starts, of which 50 kept this phase, and r²SCAN+rVV10 refined 3.", "r²SCAN+rVV10": {"a_A": 4.04, "volume_per_cation_site_A3": 16.49, "by_element": {"Al": {"coordination": 5.6, "bond_A": 2.007, "bader_charge_e": 2.54}, "B": {"coordination": 3.1, "bond_A": 1.499, "bader_charge_e": 2.26}, "N": {"coordination": 3.7, "bond_A": 1.794, "bader_charge_e": -2.49}}}, "r²SCAN": {"a_A": 4.046}, "PBEsol": {"a_A": 4.049}, "LDA": {"a_A": 4.014}, "gap_eV": {"r²SCAN+rVV10": 3.98, "r²SCAN": 4.02, "PBEsol": 3.28, "LDA": 3.27, "HSE06": 4.76}, "last_filled_and_first_empty_levels'_shifts_from_the_wurtzite_phase_eV": {"HSE06": [0.63, -0.39]}}, "zinc blende": {"search": "PET-MAD relaxed 51 starts, of which 51 kept this phase, and r²SCAN+rVV10 refined 2.", "r²SCAN+rVV10": {"a_A": 4.246, "volume_per_cation_site_A3": 19.14, "by_element": {"Al": {"coordination": 4.0, "bond_A": 1.877, "bader_charge_e": 2.49}, "B": {"coordination": 3.9, "bond_A": 1.655, "bader_charge_e": 2.18}, "N": {"coordination": 3.7, "bond_A": 1.818, "bader_charge_e": -2.44}}}, "r²SCAN": {"a_A": 4.251}, "PBEsol": {"a_A": 4.254}, "LDA": {"a_A": 4.221}, "gap_eV": {"r²SCAN+rVV10": 3.65, "r²SCAN": 3.69, "PBEsol": 2.96, "LDA": 3.01, "HSE06": 4.32}, "last_filled_and_first_empty_levels'_shifts_from_the_wurtzite_phase_eV": {"HSE06": [-0.11, -1.57]}}}, "r²SCAN+rVV10_structure_of_the_wurtzite_phase": {"cell_A": [[9.062, 0.0, 0.0], [0.0, 10.463, 0.0], [0.0, 0.0, 9.679]], "fractional_positions": {"Al": "0.0028 0.0017 0.0054; 0.1788 0.2472 0.0003; 0.9945 0.1635 0.2517; 0.1700 0.4134 0.2450; 0.0036 0.9991 0.4940; 0.1709 0.2441 0.5011; 0.9963 0.1661 0.7508; 0.1738 0.4188 0.7558; 0.0047 0.5060 0.0015; 0.1811 0.7535 0.9988; 0.9995 0.6744 0.2515; 0.1715 0.9179 0.2487; 0.0023 0.5001 0.5008; 0.1755 0.7534 0.5006; 0.9986 0.6708 0.7499; 0.1739 0.9210 0.7481; 0.3390 0.1650 0.2430; 0.4997 0.2444 0.4961; 0.3438 0.1620 0.7530; 0.4995 0.4097 0.7562; 0.3392 0.6584 0.2365; 0.5009 0.9163 0.2426; 0.3364 0.4971 0.4924; 0.4944 0.7556 0.4987; 0.3418 0.6633 0.7589; 0.4955 0.9221 0.7532; 0.6574 0.0028 0.9987; 0.8256 0.2535 0.9938; 0.6674 0.1674 0.2435; 0.8277 0.4160 0.2507; 0.6604 0.0046 0.4982; 0.8271 0.2490 0.5065; 0.8268 0.4168 0.7511; 0.6495 0.4994 0.0048; 0.8274 0.7594 0.0053; 0.6623 0.6688 0.2447; 0.6584 0.4998 0.4929; 0.8301 0.7534 0.4950; 0.6617 0.6708 0.7543; 0.8294 0.9252 0.7499", "B": "0.3409 0.9953 0.0056; 0.4961 0.2479 0.0023; 0.5002 0.4122 0.2413; 0.3351 0.0009 0.4990; 0.3441 0.4800 0.0127; 0.4952 0.7431 0.0079; 0.6581 0.1707 0.7533; 0.8307 0.9182 0.2539", "N": "0.9837 0.9890 0.2013; 0.1656 0.2440 0.1920; 0.9971 0.1689 0.4452; 0.1683 0.4128 0.4382; 0.0012 0.9989 0.6879; 0.1713 0.2495 0.6972; 0.0017 0.1710 0.9430; 0.1903 0.4264 0.9535; 0.9978 0.5041 0.1940; 0.1710 0.7493 0.1904; 0.0031 0.6711 0.4449; 0.1879 0.9264 0.4440; 0.0007 0.4981 0.6962; 0.1731 0.7493 0.6963; 0.0008 0.6761 0.9436; 0.1893 0.9309 0.9460; 0.3366 0.0003 0.1687; 0.5025 0.2612 0.1739; 0.3353 0.1471 0.4412; 0.4957 0.4088 0.4126; 0.3352 0.0021 0.6681; 0.5176 0.2427 0.6920; 0.3545 0.1562 0.9510; 0.4801 0.4013 0.9504; 0.3526 0.4835 0.1773; 0.4991 0.7503 0.1708; 0.3360 0.6637 0.4314; 0.4817 0.9265 0.4406; 0.3395 0.4978 0.6858; 0.4994 0.7558 0.6898; 0.3559 0.6578 0.9552; 0.4813 0.9103 0.9508; 0.6825 0.9928 0.1947; 0.8332 0.2510 0.1860; 0.6663 0.1681 0.4335; 0.8315 0.4175 0.4448; 0.6624 0.0214 0.6990; 0.8119 0.2417 0.7035; 0.6444 0.1779 0.9329; 0.8285 0.4259 0.9437; 0.6470 0.4917 0.1975; 0.8309 0.7686 0.1997; 0.6609 0.6699 0.4369; 0.8299 0.9197 0.4237; 0.6600 0.5022 0.6907; 0.8286 0.7556 0.6899; 0.6464 0.6770 0.9519; 0.8314 0.9247 0.9395"}}, "run_times": ["one phase's search with PET-MAD, and its r²SCAN+rVV10 relaxations in our DFT code, 6 runs (96 atoms): 99 to 577 s each on 8 vCPUs (AMD EPYC, Intel Xeon).", "one route's r²SCAN+rVV10 relaxations and elastic bands in our DFT code, with starts and steps from PET-MAD (96 atoms): 1,351 s on 8 vCPUs (Intel Xeon).", "r²SCAN+rVV10 single points in our DFT code, with a search for lower electronic states and Bader charges (96 atoms): 576 s on 8 vCPUs (Intel Xeon).", "the phases, bands and saddle relaxed again in r²SCAN, in our DFT code, with steps from PET-MAD (96 atoms): 991 s on 8 vCPUs (Intel Xeon).", "r²SCAN single points in our DFT code, with a search for lower electronic states (96 atoms): 165 s on 8 vCPUs (Intel Xeon).", "the phases, bands and saddle relaxed again in PBEsol, in our DFT code, with steps from PET-MAD (96 atoms): 627 s on 8 vCPUs (Intel Xeon).", "PBEsol single points in our DFT code, with a search for lower electronic states (96 atoms): 179 s on 8 vCPUs (Intel Xeon).", "the phases, bands and saddle relaxed again in LDA, in our DFT code, with steps from PET-MAD (96 atoms): 829 s on 8 vCPUs (Intel Xeon).", "LDA single points in our DFT code, with a search for lower electronic states (96 atoms): 141 s on 8 vCPUs (Intel Xeon).", "HSE06 single points in our DFT code, with a search for lower electronic states (96 atoms): 617 s on 16 vCPUs (Intel Xeon)."]}